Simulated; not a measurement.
{"formula": "Li2S", "space_group": "Fm-3m", "property": "relaxed structure and ground state", "method": {"name": "rev-vdW-DF2", "program": "VASP 6.6.1", "in_general": "The crystal is relaxed with density functional theory in VASP, a plane-wave PAW code, using rev-vdW-DF2, a nonlocal van der Waals functional, with spin. DFT starts from a learned potential's guess (PET-MAD or PET-OMat) where that lies near the starting structure, and from the starting structure too where the guess goes far. A few collinear magnetic orders are tried wherever a moment survives, and the relaxation keeps the starting symmetry unless such an order lowers it. All this is at 0 K, for perfectly ordered crystals, without zero-point energy, spin–orbit coupling or a Hubbard U. VASP gives the energies, forces and stresses, and our own optimiser moves the atoms and the cell, with the stress corrected for the finite cutoff."}, "structure": {"cell": {"a": 5.679}, "sites": [["Li", "8c", 0.25, 0.25, 0.25], ["S", "4a", 0, 0, 0]], "relaxed_in": "rev-vdW-DF2", "starting_structure": "a measured one from the Crystallography Open Database", "before_relaxation": {"space_group": "Fm-3m", "cell": {"a": 5.723}, "sites": [["Li", "8c", 0.25, 0.25, 0.25], ["S", "4a", 0, 0, 0]]}}, "values": {"volume_Å3_per_atom": 15.26, "density_g_per_cm3": 1.67, "formation_energy_eV_per_atom": -1.425, "band_gap_eV": 3.36, "least_direct_gap_eV": 4.3, "magnetic_order": "none"}, "measured": ["Measured at an unlisted temperature: a = 5.723 Å (Solid State Ionics, Proc. Symp. A2 Int. Conf. Adv. Mater. 1991, 325, 1992; COD 1539542). The relaxed volume is 2.3% smaller."], "notes_on_the_results": {"notes": ["Relaxed Li₂S: space group Fm-3m, 3 atoms in the primitive cell, 15.26 Å³ per atom, 1.67 g/cm³", "Neighbours: Li has 4 S at 2.46 Å [LiS₄ tetrahedron]. S has 8 Li at 2.46 Å [SLi₈ cube]. The shortest Li–Li distance is 2.84 Å.", "Formation energy: −1.425 eV per atom, from bcc Li (space group Im-3m) and orthorhombic S₈ (space group Fddd).", "Magnetism: no moments survive from a start with parallel spins.", "Band gap (rev-vdW-DF2): 3.36 eV, indirect, from Γ to X. The least direct gap is 4.30 eV, at Γ."]}, "run_times": {"this_calculation": ["VASP, rev-vdW-DF2 single point, 2 runs (3 atoms): 8 s (432 k-points) and 9 s (5×5×5 k-mesh, spin-polarised, light settings) on 16 vCPUs.", "The learned potential PET-OMat, finite-difference Hessian to precondition DFT's relaxation (3 atoms): 8 s on 4 vCPUs (Intel Xeon).", "VASP, rev-vdW-DF2 relaxation (3 atoms, 5×5×5 k-mesh, 2 steps): 13 s on 16 vCPUs (Intel Xeon).", "VASP, rev-vdW-DF2 single point with band energies (3 atoms, 6×6×6 k-mesh, bands at 56 k-points): 15 s on 16 vCPUs (AMD EPYC).", "Together these used 13 vCPU-minutes."]}}